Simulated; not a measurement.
{"material": "amorphous Zn₄₆In₃₈Hf₁₆ oxide", "family": "amorphous oxide semiconductors", "design": {"base": "Zn", "second": "In", "second_percent": 38, "third": "Hf", "third_percent": 16, "fourth": null, "fourth_percent": 0}, "nominal_atomic_percent": {"Hf": 6.81, "In": 16.17, "O": 57.45, "Zn": 19.57}, "method": "One cell of this glass, which learned potentials quenched from the melt and DFT then relaxed. One cell's values scatter about the glass's. Springs kept the hot anions from pairing. So fast a quench leaves more disorder than a real glass has, and the composition may really crystallise or unmix. VASP then calculated the cells in r²SCAN+rVV10 at one k-point, without spin. A cell counts as relaxed if no force is over 0.15 eV/Å. A learned potential proposes how the ions follow a strain or a field, and directions in which it slides are pinned. That can leave one cell's modulus a fifth too high. The moduli are Voigt's averages, an upper bound. Neighbours are counted within 1.32 times the cation's usual distance to its three nearest anions, and their means are over the cations. The mean bond length averages each kind of bond's median. The formation energy is from the elements' crystals and molecules, whose runs had their own cutoff and k-meshes, with no correction. The electrons' responses are plain r²SCAN's. ε∞ is from our DFT code, by perturbation theory on a 3×3×3 mesh, with the cells as VASP had relaxed them. The ions' part of κ is VASP's, with Born charges from a finite field at one k-point. The spectrum is VASP's, of independent electrons on a 3×3×3 mesh, with the empty bands raised by HSE06's shift. Tauc's line is fitted where α is 30,000 to 200,000 per cm, and no gap is given where it ends well below the cells' lowest transitions. The index is at 633 nm, from our DFT code's ε∞, with that spectrum's dispersion.", "check_against_measurements": {"summary": "Against measurements on dense films and bulk glasses of oxides and oxynitrides, this method's mean error, and its root-mean-square error in a change, were: density 1% low and 5% (45 cases); Young's modulus 18% low and 21% (29 cases); index 1% high and 3% (34 cases); dielectric constant κ 3% low and 37% (76 cases); Tauc gap 13% low and 23% (31 cases, and 1 with no value). Over amorphous materials of all sorts, they were 1% high and 2% for 50 bond lengths, and 1% high and 13% for 53 coordination numbers. No formation energy or thermal conductivity was compared. Those cases had ε∞ from VASP's finite field at one k-point, so the index and κ with our DFT code's ε∞ haven't been compared with measurements.", "properties": {"density": {"bar": "met", "least_change_taken_as_resolved": "12%"}, "Young's modulus": {"bar": "missed, with an error in a change of 21% (23% among films), against a bar of 11% and 64% for predicting no change", "least_change_taken_as_resolved": "26%"}, "refractive index": {"bar": "missed, with an error in a change of 4.1% among films, against a bar of 3.5% and 19% for predicting no change", "least_change_taken_as_resolved": "7%"}, "dielectric constant κ": {"bar": "missed, with an error in a change of 37% (45% among films), against a bar of 15% and 90% for predicting no change", "least_change_taken_as_resolved": "57%"}, "mean bond length": {"bar": "missed, with an error in a change of 2.7% among films, against a bar of 2% and 22% for predicting no change", "least_change_taken_as_resolved": "4%"}, "mean coordination number": {"bar": "missed, with an error in a change of 13% (15% among films), against a bar of 10% and 69% for predicting no change", "least_change_taken_as_resolved": "17%"}}}, "atoms_in_the_cell": {"Hf": 7, "In": 16, "O": 57, "Zn": 19}, "density_g_per_cm3": 7.098, "youngs_modulus_gpa": 125.923, "mean_coordination": 5.167, "mean_bond_length_angstrom": 2.09, "formation_energy_ev_per_atom": -2.1, "static_dielectric_constant": 17.136, "refractive_index": 2.153, "bulk_modulus_gpa": 127.925, "shear_modulus_gpa": 47.129, "electronic_dielectric_constant": 4.424, "hse06_gap_between_levels_at_gamma_ev": 2.506, "failures": [], "structure_from_the_learned_potential": {"cubic_cell_side_angstrom": 10.714, "positions_angstrom": {"Hf": [[6.673, 7.773, 5.656], [9.59, 9.399, 7.663], [9.866, 1.346, 5.309], [4.396, 2.573, 4.842], [9.432, 4.616, 4.678], [2.972, 8.313, 1.508], [3.996, 3.476, 1.671]], "In": [[1.097, 0.993, 8.07], [8.855, 4.85, 1.025], [0.134, 8.615, 10.675], [4.011, 2.842, 8.618], [3.868, 5.956, 7.421], [7.35, 2.019, 2.324], [0.868, 7.338, 4.967], [6.544, 5.338, 3.474], [7.547, 6.795, 8.771], [7.764, 9.448, 0.25], [6.613, 3.758, 9.691], [0.763, 2.298, 2.537], [0.883, 3.541, 10.233], [5.09, 0.535, 10.645], [0.148, 6.255, 8.398], [1.576, 4.064, 6.424]], "O": [[0.493, 9.879, 9.036], [4.239, 7.219, 0.408], [2.336, 1.992, 9.49], [8.03, 8.164, 7.139], [5.866, 6.544, 7.235], [8.03, 2.815, 0.403], [4.949, 2.594, 10.688], [3.222, 1.019, 4.593], [2.584, 4.427, 0.623], [8.566, 10.563, 9.338], [2.724, 1.742, 1.784], [5.274, 2.114, 2.867], [8.163, 3.984, 3.015], [5.329, 4.936, 1.844], [3.6, 3.305, 6.614], [5.176, 6.747, 4.433], [0.047, 10.506, 6.423], [6.183, 2.304, 8.208], [0.22, 1.53, 0.649], [8.292, 0.204, 6.609], [10.563, 3.051, 4.206], [7.76, 4.732, 8.057], [1.437, 7.038, 0.339], [0.82, 2.188, 6.374], [7.739, 6.578, 2.103], [2.444, 6.93, 2.922], [2.735, 10.665, 7.26], [0.473, 0.606, 3.827], [0.027, 5.797, 3.808], [4.104, 9.365, 2.775], [1.868, 4.967, 8.481], [6.732, 0.28, 1.136], [7.26, 5.527, 10.49], [6.494, 8.121, 10.083], [5.72, 1.121, 5.658], [10.145, 8.537, 4.117], [10.025, 4.925, 9.776], [3.52, 9.944, 0.061], [9.37, 9.06, 1.414], [7.859, 5.999, 5.095], [3.33, 3.884, 3.617], [5.993, 3.896, 5.109], [2.363, 8.738, 5.321], [5.399, 10.401, 8.741], [5.258, 9.109, 6.006], [10.378, 5.039, 6.581], [8.731, 2.994, 6.023], [2.506, 5.857, 5.787], [0.106, 4.168, 1.527], [7.268, 8.877, 4.123], [4.618, 4.787, 9.055], [0.356, 7.869, 7.078], [9.47, 7.764, 9.271], [8.347, 1.068, 3.87], [10.286, 2.343, 8.832], [3.247, 7.623, 8.507], [1.349, 9.6, 1.44]], "Zn": [[1.942, 0.528, 0.337], [7.135, 10.613, 4.885], [3.032, 5.949, 10.145], [6.974, 2.396, 6.352], [8.656, 7.921, 3.116], [2.149, 8.798, 7.41], [7.086, 0.422, 8.151], [9.405, 3.719, 7.845], [1.813, 10.642, 5.281], [3.841, 0.507, 2.848], [6.741, 4.955, 6.483], [4.11, 8.578, 4.521], [10.676, 9.804, 2.813], [4.615, 8.606, 9.469], [4.587, 10.67, 6.873], [3.511, 5.77, 4.066], [6.039, 6.61, 0.851], [9.296, 1.485, 10.283], [1.165, 5.735, 1.992]]}}, "structure_relaxed_by_dft": {"cubic_cell_side_angstrom": 10.703, "positions_angstrom": {"Hf": [[6.668, 7.758, 5.66], [9.574, 9.396, 7.657], [9.856, 1.341, 5.303], [4.387, 2.575, 4.822], [9.425, 4.623, 4.668], [2.968, 8.31, 1.507], [3.99, 3.468, 1.646]], "In": [[1.096, 0.996, 8.082], [8.844, 4.84, 1.023], [0.132, 8.609, 10.672], [3.993, 2.839, 8.595], [3.875, 5.942, 7.389], [7.347, 2.021, 2.317], [0.873, 7.337, 4.96], [6.538, 5.324, 3.472], [7.55, 6.78, 8.774], [7.752, 9.437, 0.245], [6.603, 3.753, 9.668], [0.791, 2.312, 2.547], [0.876, 3.549, 10.227], [5.074, 0.535, 10.637], [0.156, 6.245, 8.383], [1.565, 4.054, 6.381]], "O": [[0.494, 9.873, 9.031], [4.231, 7.211, 0.41], [2.335, 1.992, 9.5], [8.026, 8.161, 7.136], [5.874, 6.532, 7.243], [8.02, 2.815, 0.395], [4.947, 2.595, 10.667], [3.205, 1.022, 4.592], [2.574, 4.427, 0.618], [8.556, 10.553, 9.323], [2.743, 1.73, 1.78], [5.27, 2.121, 2.858], [8.163, 3.973, 3.014], [5.319, 4.927, 1.852], [3.599, 3.316, 6.59], [5.165, 6.719, 4.449], [0.05, 10.492, 6.414], [6.168, 2.303, 8.177], [0.217, 1.524, 0.669], [8.29, 0.223, 6.602], [10.592, 3.069, 4.23], [7.767, 4.722, 8.053], [1.44, 7.034, 0.34], [0.807, 2.182, 6.389], [7.723, 6.567, 2.103], [2.434, 6.942, 2.938], [2.734, 10.664, 7.279], [0.476, 0.624, 3.827], [0.023, 5.809, 3.787], [4.122, 9.338, 2.778], [1.859, 4.928, 8.464], [6.725, 0.284, 1.13], [7.246, 5.516, 10.486], [6.487, 8.111, 10.069], [5.704, 1.11, 5.627], [10.132, 8.536, 4.119], [10.017, 4.95, 9.783], [3.515, 9.921, 0.06], [9.352, 9.046, 1.419], [7.849, 5.991, 5.093], [3.293, 3.863, 3.599], [5.985, 3.89, 5.102], [2.367, 8.729, 5.334], [5.393, 10.392, 8.736], [5.245, 9.08, 6.027], [10.361, 5.044, 6.567], [8.722, 2.997, 6.0], [2.492, 5.853, 5.776], [0.101, 4.159, 1.533], [7.249, 8.861, 4.117], [4.613, 4.781, 9.034], [0.357, 7.863, 7.077], [9.461, 7.771, 9.26], [8.352, 1.069, 3.856], [10.279, 2.352, 8.842], [3.239, 7.588, 8.499], [1.347, 9.589, 1.443]], "Zn": [[1.939, 0.527, 0.333], [7.12, 10.602, 4.861], [3.033, 5.946, 10.113], [6.965, 2.386, 6.316], [8.651, 7.915, 3.105], [2.153, 8.792, 7.419], [7.071, 0.436, 8.137], [9.398, 3.698, 7.822], [1.808, 10.625, 5.288], [3.853, 0.491, 2.859], [6.745, 4.942, 6.484], [4.106, 8.545, 4.528], [10.652, 9.813, 2.812], [4.614, 8.591, 9.447], [4.576, 10.66, 6.862], [3.501, 5.75, 4.052], [6.027, 6.608, 0.848], [9.287, 1.474, 10.281], [1.156, 5.741, 1.983]]}}, "run_times": ["r²SCAN response to a field in our DFT code, 3 runs (96 to 101 atoms): 28 to 39 s each on one H100."]}